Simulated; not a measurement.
{"material": "amorphous Ge₂₄Te₅₇Se₁₉", "family": "selector and phase-change alloys", "design": {"base": "Te", "second": "Ge", "second_percent": 24, "third": "Se", "third_percent": 19, "fourth": null, "fourth_percent": 0}, "nominal_atomic_percent": {"Ge": 24.0, "Se": 19.0, "Te": 57.0}, "method": "One cell of this glass, which learned potentials quenched from the melt and DFT then relaxed. One cell's values scatter about the glass's. The melts were cooled under a load, which was chosen to bring six trial glasses near their measured densities. So fast a quench leaves more disorder than a real glass has, and the composition may really crystallise or unmix. VASP then calculated the cells in r²SCAN+rVV10 at one k-point, without spin. A cell counts as relaxed if no force is over 0.15 eV/Å. A learned potential proposes how the ions follow a strain or a field, and directions in which it slides are pinned. That can leave one cell's modulus a fifth too high. The moduli are Voigt's averages, an upper bound. Neighbours are counted within 0.4 Å of the sum of their covalent radii but not across four-membered rings, and their means are over the atoms. The mean bond length averages each kind of bond's median. The formation energy is from the elements' crystals and molecules, whose runs had their own cutoff and k-meshes, with no correction. The electrons' responses are plain r²SCAN's. The spectrum is of independent electrons on a finer mesh, with the empty bands raised by HSE06's shift. Tauc's line is fitted where α is 100,000 to 400,000 per cm. The index is at 1550 nm, from that spectrum alone. The index leaves out the defects' absorption, below the Tauc gap or under 0.25 eV in r²SCAN. A nearly gapless cell's index can be a fifth from the others'.", "check_against_measurements": {"summary": "Against measurements on chalcogenide films and glasses, this method's mean error, and its root-mean-square error in a change, were: density 3% low and 4% (32 cases, and 1 with no value); Young's modulus 14% low and 20% (32 cases); index 7% high and 11% (18 cases); dielectric constant κ 4% high and 24% (8 cases, and 2 with no value); Tauc gap 22% low and 29% (27 cases). Over amorphous materials of all sorts, they were 1% high and 2% for 50 bond lengths, and 1% high and 13% for 53 coordination numbers. Between like materials the Tauc gap did no better than predicting no change. There were too few cases to judge dielectric constant κ. No formation energy or thermal conductivity was compared.", "properties": {"density": {"bar": "met", "least_change_taken_as_resolved": "10%"}, "Young's modulus": {"bar": "missed, with an error in a change of 20%, against a bar of 13% and 44% for predicting no change", "least_change_taken_as_resolved": "22%"}, "refractive index": {"bar": "missed, with an error in a change of 11%, against a bar of 3.5% and 22% for predicting no change", "least_change_taken_as_resolved": "13%"}, "mean bond length": {"bar": "missed, with an error in a change of 2.7% among films, against a bar of 2% and 22% for predicting no change", "least_change_taken_as_resolved": "4%"}, "mean coordination number": {"bar": "missed, with an error in a change of 13% (15% among films), against a bar of 10% and 69% for predicting no change", "least_change_taken_as_resolved": "17%"}}, "failed": {"Tauc gap, between like materials": "an error in a change of 29%, against a bar of 9% and 24% for predicting no change"}}, "atoms_in_the_cell": {"Ge": 24, "Se": 19, "Te": 57}, "density_g_per_cm3": 5.086, "youngs_modulus_gpa": 16.249, "mean_coordination": 2.5, "mean_bond_length_angstrom": 2.589, "formation_energy_ev_per_atom": -0.011, "static_dielectric_constant": 17.906, "refractive_index": 3.566, "tauc_gap_ev": 0.846, "bulk_modulus_gpa": 13.879, "shear_modulus_gpa": 6.226, "electronic_dielectric_constant": 11.261, "hse06_gap_between_levels_at_gamma_ev": 0.954, "failures": [], "structure_from_the_learned_potential": {"cubic_cell_side_angstrom": 14.956, "positions_angstrom": {"Ge": [[5.626, 11.594, 14.241], [0.328, 1.729, 10.692], [9.989, 9.578, 3.756], [9.13, 12.665, 13.889], [9.796, 13.552, 6.82], [6.74, 12.279, 10.688], [6.221, 6.188, 7.052], [3.63, 14.799, 5.912], [0.254, 2.631, 13.954], [11.088, 2.387, 2.93], [10.753, 2.063, 6.205], [4.057, 3.701, 5.571], [0.511, 0.869, 2.105], [11.875, 10.774, 8.17], [7.263, 5.862, 10.523], [0.464, 4.718, 12.633], [14.508, 13.35, 9.134], [1.811, 0.672, 13.955], [12.71, 8.874, 1.088], [6.371, 13.915, 8.159], [9.706, 1.412, 14.818], [7.074, 8.938, 12.458], [7.234, 3.394, 14.382], [3.389, 7.799, 4.759]], "Se": [[7.947, 6.949, 8.535], [11.423, 0.68, 1.302], [4.466, 0.342, 8.075], [0.959, 4.004, 10.416], [9.466, 8.773, 5.97], [7.416, 14.502, 10.21], [9.295, 1.646, 4.364], [10.79, 12.928, 4.75], [6.658, 9.492, 14.731], [7.642, 14.437, 6.24], [11.052, 0.322, 7.833], [4.819, 11.894, 11.991], [4.967, 6.178, 10.985], [8.47, 7.002, 12.267], [2.372, 12.787, 6.093], [7.039, 13.365, 14.84], [6.021, 11.586, 8.541], [9.666, 11.718, 8.284], [7.644, 1.638, 1.038]], "Te": [[11.785, 8.398, 7.086], [14.275, 5.934, 4.195], [2.355, 0.256, 11.473], [12.507, 10.094, 3.382], [9.981, 4.168, 7.53], [3.32, 11.941, 0.369], [10.76, 11.845, 0.684], [14.496, 3.222, 1.383], [5.06, 11.024, 3.228], [1.163, 9.11, 5.228], [6.328, 2.896, 4.588], [1.612, 12.762, 3.643], [8.771, 10.935, 11.716], [7.369, 5.497, 4.839], [13.342, 1.587, 12.439], [7.693, 3.297, 10.442], [4.18, 0.619, 0.032], [5.368, 14.717, 3.982], [5.818, 2.592, 12.322], [9.801, 14.898, 12.684], [13.703, 12.16, 6.958], [12.97, 2.332, 4.795], [11.521, 3.316, 9.699], [14.754, 0.85, 8.343], [4.808, 8.399, 6.857], [2.831, 5.382, 3.997], [12.777, 13.207, 11.114], [11.527, 6.08, 4.181], [14.738, 7.269, 1.358], [0.848, 9.775, 2.606], [13.066, 5.905, 12.886], [4.912, 8.749, 10.968], [1.92, 9.96, 8.645], [0.208, 14.011, 0.271], [3.13, 1.408, 2.565], [2.095, 1.964, 5.54], [6.837, 10.458, 5.326], [2.681, 9.316, 14.553], [8.675, 11.927, 3.6], [4.673, 8.372, 2.587], [12.258, 5.973, 10.287], [13.338, 10.712, 14.256], [14.656, 8.296, 9.217], [0.628, 9.63, 12.79], [2.378, 6.375, 13.197], [4.491, 4.482, 7.99], [1.781, 12.299, 10.058], [10.52, 7.743, 0.171], [14.388, 14.593, 4.157], [8.687, 7.93, 2.233], [10.856, 4.767, 1.839], [3.425, 4.604, 0.148], [9.775, 3.821, 13.781], [5.994, 5.371, 0.64], [1.318, 6.429, 7.855], [14.34, 4.818, 6.842], [12.557, 10.485, 10.667]]}}, "structure_relaxed_by_dft": {"cubic_cell_side_angstrom": 15.086, "positions_angstrom": {"Ge": [[5.622, 11.744, 14.316], [0.345, 1.679, 10.683], [9.948, 9.729, 3.792], [9.128, 12.804, 14.078], [9.992, 13.642, 7.02], [6.862, 12.385, 10.789], [6.335, 6.175, 7.098], [3.804, 14.884, 5.875], [0.246, 2.704, 13.942], [11.134, 2.431, 2.977], [10.879, 1.957, 6.267], [4.191, 3.708, 5.548], [0.525, 1.082, 2.099], [12.095, 10.829, 8.245], [7.164, 5.948, 10.651], [0.541, 4.716, 12.535], [14.761, 13.395, 9.172], [1.814, 0.754, 14.006], [12.697, 9.021, 1.081], [6.535, 13.997, 8.208], [9.813, 1.408, 14.949], [7.066, 9.041, 12.607], [7.223, 3.331, 14.603], [3.439, 7.895, 4.788]], "Se": [[8.012, 6.926, 8.651], [11.626, 0.833, 1.265], [4.588, 0.231, 8.091], [1.023, 3.937, 10.314], [9.509, 8.937, 6.057], [7.491, 14.623, 10.31], [9.437, 1.49, 4.404], [10.95, 12.912, 4.955], [6.652, 9.655, 14.877], [7.86, 14.443, 6.312], [11.351, 0.271, 7.913], [4.882, 11.944, 12.022], [4.887, 6.354, 11.077], [8.378, 7.063, 12.437], [2.378, 12.983, 6.118], [6.988, 13.581, 14.825], [6.265, 11.642, 8.62], [9.935, 11.819, 8.51], [7.788, 1.585, 1.118]], "Te": [[11.82, 8.495, 7.083], [14.338, 5.99, 4.256], [2.327, 0.188, 11.543], [12.467, 10.21, 3.401], [9.955, 4.018, 7.563], [3.361, 12.137, 0.378], [10.624, 12.0, 0.834], [14.619, 3.401, 1.236], [5.12, 11.163, 3.285], [1.183, 9.204, 5.239], [6.44, 2.808, 4.609], [1.634, 12.991, 3.668], [8.826, 11.016, 11.899], [7.427, 5.476, 4.849], [13.476, 1.579, 12.412], [7.605, 3.384, 10.658], [4.137, 0.717, 0.022], [5.502, 14.665, 4.004], [5.77, 2.574, 12.54], [9.962, 14.96, 12.836], [13.925, 12.195, 6.992], [13.031, 2.435, 4.798], [11.477, 3.322, 9.791], [15.008, 0.767, 8.328], [4.881, 8.386, 6.923], [2.813, 5.443, 4.157], [12.967, 13.276, 11.088], [11.58, 6.178, 4.22], [14.768, 7.473, 1.36], [0.82, 9.82, 2.618], [13.249, 5.926, 12.726], [4.949, 8.941, 11.039], [1.928, 9.951, 8.636], [0.258, 14.281, 0.326], [3.081, 1.631, 2.548], [2.239, 1.962, 5.564], [6.823, 10.618, 5.451], [2.62, 9.579, 14.649], [8.752, 12.14, 3.785], [4.715, 8.494, 2.607], [12.496, 5.939, 10.125], [13.338, 10.958, 14.491], [0.174, 8.05, 9.77], [0.462, 9.984, 13.014], [2.249, 6.416, 13.471], [4.659, 4.415, 7.998], [1.887, 12.259, 10.086], [10.489, 7.979, 0.121], [14.568, 14.803, 4.117], [8.72, 8.026, 2.267], [10.785, 4.787, 1.947], [3.294, 4.735, 0.369], [9.73, 3.812, 13.905], [5.954, 5.277, 0.754], [1.398, 6.376, 7.901], [14.456, 4.843, 6.871], [12.808, 10.528, 10.74]]}}, "run_times": ["melt and quench on a learned NEP in LAMMPS, and an anneal on PET-MAD-S 1.6, 6 runs (100 atoms): 920 to 1,927 s each on 4 vCPUs (AMD EPYC).", "r²SCAN+rVV10 relaxation in VASP, 6 runs (100 atoms): 928 to 2,955 s each on 16 vCPUs (AMD EPYC).", "r²SCAN response to a field in VASP, 2 runs (100 atoms): 3,159 to 3,818 s each on 16 vCPUs (AMD EPYC).", "r²SCAN+rVV10 force constants in VASP, 2 runs (100 atoms): 818 to 835 s each on 16 vCPUs (AMD EPYC).", "r²SCAN+rVV10 elastic constants in VASP, 6 runs (100 atoms): 864 to 2,041 s each on 16 vCPUs (AMD EPYC, Intel Xeon).", "HSE06 levels in VASP, 4 runs (100 atoms): 166 to 296 s each on 16 vCPUs (AMD EPYC, Intel Xeon).", "r²SCAN optical spectrum in VASP, 4 runs (100 atoms): 679 to 925 s each on 16 vCPUs (AMD EPYC).", "r²SCAN response to a field in VASP, with no result, 2 runs: 98 to 11,288 s each on 16 vCPUs (AMD EPYC, Intel Xeon)."]}